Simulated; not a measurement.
{"formula": "Cu2HgSiTe4", "space_group": "I-42m", "property": "point defect", "of": {"defect": "La on Hg's site"}, "method": {"name": "r²SCAN+rVV10 supercell at one k-point, searched from several starting structures in PBEsol, corrected for its size, and set against HSE06's band edges, with the energies of the states that are stable or nearly so from a larger supercell of 128 atoms", "program": "VASP 6.6.1, with our DFT code for the band edges and the permittivity, and pydefect 0.10.1 for the correction", "known_error": "Twenty donors' levels were 0.15 eV from measured ones on average, but the seven deeper than 0.1 eV were 0.4 off and the worst 1.4; formation energies were 0.5 eV off for Schottky and Frenkel pairs, nearly all in halides, and a like calculation of neutral oxygen vacancies was 0.8 eV off; those tests had no larger supercell."}, "notes": ["Charges from +1 to −1 were calculated, in a supercell of 48 atoms whose images lie 11.3 Å apart. There, at one mean-value k-point, away from Γ, VASP relaxed twelve defect structures with PBEsol, and then, with r²SCAN+rVV10, the best at each charge that the defect held. A relaxation stops, often at its first step in the second functional, once it is predicted to gain under 4 meV more in the first or 8 meV in the second, and that gain is counted. One that runs out of steps may have up to 50 meV left. The size correction (after Kumagai and Oba) uses a static permittivity of 13.5 to 16.0 by axis, from our DFT code's perturbation theory with r²SCAN. That functional gives this crystal a direct gap of only 0.36 eV, so the permittivity is a rough one, from a coarse k-mesh that avoids the points of high symmetry.", "Only the nearest neighbours are listed, so longer bonds may be left out.", "The remaining notes are on the crystal's structure and ground state.", "The ground state's two gaps alone don't show whether spin–orbit coupling has inverted the bands.", "r²SCAN+rVV10 puts Cu's and Ag's filled d levels too high, so such a compound's gap is typically 0.6 to 1.1 eV too narrow, and can close.", "With spin–orbit coupling a gap in r²SCAN+rVV10 is usually too narrow, unless the bands are inverted, so it needn't be nearer the real one than the gap without."], "caution": "Some of these results are doubtful; see the notes after them.", "values": {"host_band_gap_eV": 0.84, "stable_charges": [1, 0], "transition_levels": [{"charges": "+1/0", "above_valence_band_eV": 0.84, "below_conduction_band_eV": 0.01, "kind": "shallow donor"}], "formation_energy_with_fermi_level_at_valence_band_top_eV": {"+1": 1.49, "0": 2.32, "-1": 3.65}, "formation_energy_with_fermi_level_in_mid_gap_eV": 1.91, "growth_for_these_energies": {"favours_the_defect": "most", "chemical_potentials_from_elements_at_0_K_eV": {"La": -4.64, "Hg": -0.19}, "in_equilibrium_with": ["solid Cu₄Si from our own calculations", "solid Cu₃SiTe₄ from Alexandria", "solid Hg₂SiTe₄ (structure by analogy)", "solid LaTe₂ from the Materials Project"]}}, "structure": {"cell": {"a": 6.116, "c": 11.78}, "sites": [["Cu", "4d", 0, 0.5, 0.25], ["Hg", "2a", 0, 0, 0], ["Si", "2b", 0, 0, 0.5], ["Te", "8i", 0.2295, 0.2295, 0.3646]], "relaxed_in": "r²SCAN+rVV10", "starting_structure": "a calculated one from the Materials Project"}, "ground_state": {"method": "r²SCAN+rVV10", "program": "our DFT code", "energy_above_hull_meV_per_atom": 0, "magnetic_order": "none"}, "notes_on_the_results": {"notes": ["Aligned by the mean electrostatic potential, HSE06's valence-band top lies 0.41 eV below r²SCAN+rVV10's, and its conduction-band bottom 0.14 eV above r²SCAN+rVV10's, whose gap is 0.30 eV with the supercell's settings. These values leave out spin–orbit coupling, which narrows the ground state's gap by 0.16 eV. Unless it is said below, a deep level stays put while those edges move, so its depth changes by that edge's shift.", "With r²SCAN+rVV10, VASP also relaxed the states that are stable or nearly so in a larger supercell, of 128 atoms whose images lie 17.0 Å apart, and corrected them likewise. That changed their energies by +0.11 eV at +1 and +0.19 eV at 0. The results include those changes, while the structures and any other state's energy are the first cell's. Counting from the valence-band top, the first cell alone gave (+1/0) shallow, under 0.01 eV from the conduction-band bottom by a hydrogen-like model. A still larger cell might move the formation energy by up to as much again, either way.", "The level (+1/0) is shallow: no deeper state of its electron was found by a search that began in PBEsol, and a hydrogen-like model with a calculated band mass of 0.16 free-electron masses binds it by under 0.01 eV. No negative state was found to be stable in the gap (though the crossing (+1/−1) lies only 0.24 eV inside the conduction band).", "At a charge of +1, it has 4 Te at 3.02 to 3.51 Å, 2 Cu at 3.19 Å and 1 Si at 3.58 Å, where Hg had 4 Te at 2.83 Å (of which 1 Te is now 3.70 Å away), and lies 1.4 Å off the site.", "At a charge of −1 it or the atoms near it can rearrange, but the best such structure that was found misses being stable by 0.49 eV where it comes nearest: it has 6 Te at 3.03 to 3.35 Å and 4 Cu at 3.36 to 3.55 Å, where Hg had 4 Te at 2.83 Å, and lies 1.3 Å off the site, and one Te atom has moved 0.8 Å away from the defect's site.", "At a charge of −1 at least one starting structure didn't settle, or rearranged the whole cell, and is left out. Where La has a partly filled d or f shell, its levels are less sure, since r²SCAN misplaces such a shell."]}, "run_times": {"this_property": ["Our DFT code, r²SCAN single point, 2 runs (8 atoms): 7 s (75 k-points) and 16 s (200 k-points) on 4 vCPUs (AMD EPYC).", "Our DFT code, r²SCAN single point with band energies, 4 runs (8 atoms, 5×5×5 k-mesh): from 11 s (bands at 3 k-points) to 19 s (bands at 70 k-points) on 4 vCPUs (AMD EPYC), summing to 55 s.", "Our DFT code, HSE06 single point with band energies (8 atoms, 75 k-points, bands at 2 k-points): 59 s on 16 vCPUs (AMD EPYC).", "Our DFT code, HSE06 single point (8 atoms, 75 k-points): 40 s on 16 vCPUs (AMD EPYC).", "Our DFT code, r²SCAN DFPT permittivity and Born charges with their ground state (8 atoms, 75 k-points): 3.9 min on 16 vCPUs (AMD EPYC).", "Our DFT code, r²SCAN DFPT Γ-point phonons with their ground state (8 atoms, 75 k-points): 12 min on 16 vCPUs (AMD EPYC).", "pydefect, finite-size charge corrections, 11 runs: 2 to 4 s each on 4 vCPUs (AMD EPYC), summing to 31 s.", "Its runs, timed or not, include those on the perfect crystal, and any on an element, but not those behind its hull of competing phases."]}}